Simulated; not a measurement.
{"formula": "CaB2Se6", "space_group": "Cmce", "property": "spin–orbit splittings at the band edges", "method": {"name": "r²SCAN with spin–orbit coupling", "program": "dft", "known_error": "In our tests on 11 semiconductors with no atom heavier than tellurium, r²SCAN's split-off energies were typically 5% under the measured ones (in Carrier and Wei, arXiv:cond-mat/0403409), while its gaps are usually too narrow, and its spin splittings have had only one test against measurement (Sakano et al., arXiv:1205.3005)."}, "notes": ["The bands, and so the gap, were made self-consistent with spin–orbit coupling, with no atom moved.", "The crystal has an inversion, which with time reversal keeps every level twofold, so no band's spins are split.", "Coordinates of k are in the reciprocal axes of the conventional cell.", "The remaining notes are on the crystal's structure and ground state.", "The gap in r²SCAN+rVV10 is typically 20 to 30% too narrow, by our tests."], "structure": {"cell": {"a": 12.741, "b": 6.591, "c": 10.043}, "sites": [["Ca", "4a", 0, 0, 0], ["B", "8d", 0.3949, 0, 0], ["Se", "8f", 0, 0.0974, 0.3536], ["Se", "16g", 0.1886, 0.223, 0.5881]], "relaxed_in": "r²SCAN+rVV10", "starting_structure": "a guess, made by putting other elements into another crystal's structure, and relaxing or resizing it with learned potentials"}, "values": {"r²SCAN_gap_without_the_coupling_eV": 1.63, "r²SCAN_gap_with_the_coupling_eV": 1.63, "valence_top_at": "zone-boundary point k = (1, 0, 0)", "conduction_bottom_at": "Γ", "valence_spin_splitting_meV": 0, "valence_spin_splitting_coefficient_α_eV_Å": 0, "conduction_spin_splitting_meV": 0, "conduction_spin_splitting_coefficient_α_eV_Å": 0}, "ground_state": {"method": "r²SCAN+rVV10", "program": "dft", "energy_above_hull_meV_per_atom": 55, "magnetic_order": "none"}, "notes_on_the_results": {"notes": ["Without the coupling, neither edge is a threefold level that lies clear of the other bands, so no split-off energy is given."]}, "run_times": {"this_property": ["r²SCAN single point, 2 runs (18 atoms): 13 s (24 k-points) and 29 s (108 k-points) on 4 vCPUs (AMD EPYC).", "r²SCAN single point with band energies (18 atoms, 24 k-points, bands at 35 k-points): 12 s on 16 vCPUs (AMD EPYC).", "r²SCAN single point with band energies (18 atoms, 24 k-points, bands at 8 k-points): 17 s on 4 vCPUs (AMD EPYC).", "r²SCAN+SOC single point with band energies (18 atoms, 24 k-points, with a search for the band edges over many further k-points): 25 s on 16 vCPUs (AMD EPYC).", "Together these used 14 vCPU-minutes."]}}